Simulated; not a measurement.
{"formula": "NdTe2", "space_group": "P4/nmm", "property": "Seebeck coefficient against doping and temperature", "of": {"carriers": "electrons"}, "method": {"name": "Boltzmann equation at a constant relaxation time, on HSE06's bands without spin–orbit coupling, as our own script fitted them to its levels and r²SCAN's", "program": "Our DFT code and BoltzTraP2 26.3.1", "known_error": "In our tests on five undoped semimetals at 300 K, it had the wrong sign in two, and missed the measured coefficients by 8 to 79 μV/K, while it gave another, Fe₂VAl, a false gap of about 1 eV. In later tests with our DFT code on ScAs and WSi₂, whose bands overlap by over 1 eV, it had the right signs, and missed their small coefficients by up to 7 μV/K. Our only test on a doped crystal whose bands overlap by over 0.1 eV in r²SCAN was Cu₃SbSe₄, which is really a semiconductor, and there it missed measured coefficients by up to 370 μV/K. Those tests were with spin–orbit coupling."}, "notes": ["Each mass is that of one parabolic band with as many electrons and the same conductivity or Seebeck coefficient. Those are of the electrons alone, and count the undoped crystal's own among them. The Seebeck mass is null where no such band was found.", "While one sign of carrier conducts, the coefficient depends on how the relaxation time changes with energy, and not on its length. The second set of values has scattering in proportion to the density of states, which in doped crystals missed measurements by more, nearly always falling short, and sometimes had the wrong sign. Among undoped semimetals it had the measured sign in CoSi, NbP, NbAs, TaAs and ScAs, but on r²SCAN's bands not in Fe₂VAl.", "Doping only moves the Fermi level in the static crystal's bands, which is crude at 10²¹ per cm³. Phonon drag and polarons are left out, and whether the crystal can be so doped or so heated isn't calculated.", "The remaining notes are on the crystal's structure and ground state.", "Nd is calculated as trivalent, with its 4f electrons held in the core, so their moment and levels are left out. Its PAW file is pslibrary's, regenerated with an added f projector that was set by agreement with VASP.", "The ground state's values with spin–orbit coupling are our DFT code's without it, plus the changes that VASP finds in r²SCAN, since our DFT code can't add it with our PAW files that hold 4f electrons in the core."], "caution": "Some of these results are doubtful; see the notes after them.", "structure": {"origin_choice": 2, "cell": {"a": 4.498, "c": 9.087}, "sites": [["Nd", "2c", 0.25, 0.25, 0.2711], ["Te", "2a", 0.75, 0.25, 0], ["Te", "2c", 0.25, 0.25, 0.6305]], "relaxed_in": "r²SCAN+rVV10", "starting_structure": "a calculated one from the Materials Project"}, "values": {"seebeck_coefficient_microvolt_per_K": null}, "ground_state": {"method": "r²SCAN+rVV10", "program": "our DFT code", "energy_above_hull_meV_per_atom": 12, "magnetic_order_without_4f_moments": "none"}, "notes_on_the_results": {"notes": ["The fit to HSE06's levels misses by more than our check allows. The interpolation misses further points by about 18 meV, which is more than our check allows. So the figures are only a guide, and aren't counted as this crystal's values.", "The bands are r²SCAN's, corrected by a fit to HSE06's own levels at 92 k-points. Near the edges the fit misses a point that is left out of it by about 49 meV, on average.", "The bands have an overlap of 4.76 eV, against an overlap of 4.23 eV in r²SCAN. A narrow gap or an overlap can change much with the method, and these results with it. The 4f electrons of Nd are held in the core. That leaves out their moments, which would scatter the carriers, and their levels, which may lie in the gap and trap them.", "Within 0.3 eV of their bottom, the conduction bands have minima at X (2 valleys). Near the conduction band's bottom the fit misses one of HSE06's own levels by 43 meV, so a valley there may be only the fit's, and the electrons' masses and coefficients may be well off. Valleys with a barrier of under 15 meV between them count as one.", "These bands leave out spin–orbit coupling, which our DFT code can't give with the PAW files that we made to hold 4f in the core. It would change the coefficient wherever it splits or moves a band's edge. In VASP's r²SCAN, the bands have an overlap of 4.12 eV with it, and an overlap of 4.24 eV without.", "BoltzTraP2 interpolated the bands from 670 k-points that symmetry leaves distinct, and misses further points in and around the overlap by about 18 meV.", "If the real crystal has a gap, even HSE06 may leave it too narrow or closed, since the structure was relaxed without one, which can move the bonds that set it.", "The undoped crystal's own electrons and holes change the coefficient by 10 μV/K or more up to 10²⁰ per cm³ at 300 K, up to 10²¹ at 600 K and up to 10²¹ at 900 K, and the second set's often at heavier doping and lower temperature too. Those values, of which some even have their sign reversed, hang on the overlap, and on giving electrons and holes the same relaxation time.", "The undoped values hang on the overlap, and the coefficient above all on the assumption that electrons and holes have the same relaxation time. At 300 and 900 K the two sets disagree even in its sign, so the bands alone don't settle it.", "The values without an axis are for grains of all orientations side by side. It can conduct under 5% as well along c as it does at best, so the coefficient there is of little use, and a few carriers of the other sign can set it.", "The highest power factor is sought among the dopings of 10¹⁷ to 10²¹ per cm³ that give the coefficient the carriers' own sign, and leave the Fermi level within 0.5 eV of the overlap. At 600 and 900 K it is still rising at one of those limits. At 300, 600 and 900 K its coefficient is under 100 μV/K in size, so the carriers' own conduction of heat would leave a poor thermoelectric."]}, "run_times": {"this_property": ["Our DFT code, r²SCAN single point, 2 runs (6 atoms): 7 s (75 k-points) and 11 s (486 k-points) on 4 vCPUs (AMD EPYC).", "Our DFT code, r²SCAN single point with band energies, 6 runs (6 atoms): from 9 s (294 k-points, bands at 10 k-points) to 23 s (294 k-points, bands at 154 k-points) on 4 vCPUs (AMD EPYC), summing to 90 s.", "Our DFT code, r²SCAN single point with band energies, 2 runs (6 atoms, 294 k-points): 8 s (bands at 252 k-points) and 11 s (bands at 251 k-points) on 16 vCPUs (AMD EPYC).", "Gaussian-process model of a hybrid's correction to the bands, 5 runs: 1 to 2 s each on 4 vCPUs (AMD EPYC), summing to 8 s.", "Our DFT code, HSE06 single point with band energies, 4 runs (6 atoms, 75 k-points, light settings): from 2.5 min (bands at 15 k-points) to 3.5 min (bands at 25 k-points) on 16 vCPUs (AMD EPYC), summing to 12 min.", "BoltzTraP2, band interpolation and Boltzmann transport (6 atoms, 18 bands, 670 irreducible k-points): 21 s on 4 vCPUs (AMD EPYC).", "BoltzTraP2, band interpolation and search for valleys (6 atoms, 18 bands, 670 irreducible k-points): 13 s on 4 vCPUs (AMD EPYC).", "Together these used 3.4 vCPU-hours."]}}